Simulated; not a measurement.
{"formula": "YAl3", "space_group": "P6_3/mmc", "property": "relaxed structure and ground state", "method": {"name": "PBE", "program": "dft", "in_general": "The crystal is relaxed with density functional theory in a plane-wave PAW code, using PBE, a GGA functional, with spin. DFT starts from a learned potential's guess (PET-MAD or PET-OMat) where that lies near the starting structure, and from the starting structure too where the guess goes far. A few collinear magnetic orders are tried wherever a moment survives, and the relaxation keeps the starting symmetry unless such an order lowers it. All this is at 0 K, for perfectly ordered crystals, without zero-point energy, spin–orbit coupling, a Hubbard U or long-range dispersion forces."}, "structure": {"cell": {"a": 6.286, "c": 4.62}, "sites": [["Y", "2c", "1/3", "2/3", 0.25], ["Al", "6h", 0.8537, 0.7074, 0.25]], "relaxed_in": "PBE", "starting_structure": "a calculated one from the Materials Project", "before_relaxation": {"space_group": "P6_3/mmc", "cell": {"a": 6.266, "c": 4.595}, "sites": [["Y", "2c", "1/3", "2/3", 0.25], ["Al", "6h", 0.8548, 0.7096, 0.25]]}}, "values": {"volume_Å3_per_atom": 19.76, "density_g_per_cm3": 3.57, "formation_energy_eV_per_atom": -0.441, "band_gap_eV": 0.0, "magnetic_order": "none"}, "notes_on_the_results": {"notes": ["Relaxed YAl₃: space group P6_3/mmc, 8 atoms in the primitive cell, 19.76 Å³ per atom, 3.57 g/cm³", "Neighbours: Y has 12 Al (6 at 3.08 and 6 at 3.15 Å) [anticuboctahedron]. Al has 6 Al (2 at 2.76 and 4 at 2.81 Å) and 4 Y (2 at 3.08 and 2 at 3.15 Å).", "Formation energy: −0.441 eV per atom, from hcp Y (space group P6_3/mmc) and fcc Al (space group Fm-3m).", "Magnetism: no moments survive from a start with parallel spins.", "Band gap (PBE): none, so it is a metal. The density of states at the Fermi level, averaged over about 0.1 eV, is 0.38 per eV per atom."]}, "run_times": {"this_calculation": ["PBE single point, 4 runs (8 atoms): from 3 s (288 k-points, light settings) to 4 s (288 k-points, spin-polarised, light settings) on 4 vCPUs (AMD EPYC), summing to 15 s.", "PBE relaxation, 2 runs (8 atoms, 5 steps): 5 s (288 k-points) and 7 s (704 k-points) on 4 vCPUs (AMD EPYC).", "PBE single point with band energies (8 atoms, 441 k-points, bands at 148 k-points): 6 s on 4 vCPUs (AMD EPYC).", "Together these used 2.2 vCPU-minutes."]}}